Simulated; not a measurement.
{"formula": "Rb2O2", "space_group": "Immm", "property": "Seebeck coefficient against doping and temperature", "of": {"carriers": "holes"}, "method": {"name": "Boltzmann equation at a constant relaxation time, on HSE06's bands with spin–orbit coupling, as our own script fitted them to its levels and r²SCAN's", "program": "The DFT code and BoltzTraP2 26.3.1", "known_error": "In our only tests with gaps over 1 eV in r²SCAN, on three oxides and TiCoSb, whose gaps reach 2.2 eV, it fell short of all 14 measured coefficients, typically by a third."}, "notes": ["BoltzTraP2 interpolated the bands from 150 k-points that symmetry leaves distinct, and misses further points near the edges by about 1 meV.", "Each mass is that of one parabolic band with as many holes and the same conductivity or Seebeck coefficient.", "The values without an axis are for grains of all orientations side by side.", "While one sign of carrier conducts, the coefficient depends on how the relaxation time changes with energy, and not on its length. The second set of values has scattering in proportion to the density of states, which in doped crystals missed measurements by more, nearly always falling short, and sometimes had the wrong sign.", "Doping only moves the Fermi level in the static crystal's bands, which is crude at 10²¹ per cm³. Phonon drag and polarons are left out, and whether the crystal can be so doped or so heated isn't calculated.", "The remaining notes are on the crystal's structure and ground state.", "The gap in r²SCAN is typically 20 to 30% too narrow, by our tests."], "caution": "Some of these results are doubtful; see the notes after them.", "structure": {"cell": {"a": 4.178, "b": 5.993, "c": 7.061}, "sites": [["Rb", "4i", 0, 0, 0.2561], ["O", "4g", 0, 0.3744, 0]], "relaxed_in": "r²SCAN", "starting_structure": "a calculated one from the Materials Project"}, "values": {"net_doping_per_cm3": [1e+18, 1e+19, 1e+20, 1e+21], "seebeck_coefficient_microvolt_per_K": {"300 K": [622, 424, 232, 82], "600 K": [722, 524, 328, 152], "900 K": [786, 587, 390, 203]}, "seebeck_coefficient_with_scattering_by_density_of_states_microvolt_per_K": {"300 K": [565, 368, 180, 38], "600 K": [654, 456, 260, 80], "900 K": [711, 513, 316, 125]}, "seebeck_coefficient_by_axis_microvolt_per_K": {"a": {"300 K": [623, 425, 233, 86], "600 K": [734, 535, 340, 171], "900 K": [809, 610, 414, 229]}, "b": {"300 K": [623, 426, 234, 85], "600 K": [724, 526, 330, 154], "900 K": [786, 587, 390, 202]}, "c": {"300 K": [619, 421, 229, 74], "600 K": [707, 509, 313, 131], "900 K": [761, 563, 365, 175]}}, "conductivity_over_relaxation_time_1e18_per_ohm_m_s": {"300 K": [0.01, 0.099, 0.98, 8.6], "600 K": [0.0082, 0.082, 0.81, 7.0], "900 K": [0.006, 0.06, 0.59, 5.3]}, "conductivity_over_relaxation_time_by_axis_1e18_per_ohm_m_s": {"a": {"300 K": [0.0074, 0.073, 0.72, 6.4], "600 K": [0.0063, 0.063, 0.62, 5.6], "900 K": [0.005, 0.05, 0.5, 4.6]}, "b": {"300 K": [0.014, 0.14, 1.3, 12], "600 K": [0.011, 0.11, 1.1, 9.9], "900 K": [0.0084, 0.084, 0.82, 7.3]}, "c": {"300 K": [0.009, 0.09, 0.88, 7.3], "600 K": [0.007, 0.07, 0.68, 5.6], "900 K": [0.0046, 0.046, 0.46, 3.8]}}, "fermi_level_below_the_valence_band_top_eV": {"300 K": [-0.12, -0.06, 0.0, 0.12], "600 K": [-0.31, -0.19, -0.07, 0.08], "900 K": [-0.53, -0.35, -0.17, 0.02]}, "conductivity_mass_in_electron_masses": {"300 K": [2.8, 2.8, 2.9, 3.3], "600 K": [3.4, 3.4, 3.5, 4.0], "900 K": [4.7, 4.7, 4.8, 5.4]}, "seebeck_mass_in_electron_masses": {"300 K": [2.7, 2.7, 2.7, 2.9], "600 K": [2.9, 2.9, 3.0, 3.1], "900 K": [3.2, 3.2, 3.2, 3.3]}, "highest_power_factor_over_relaxation_time_1e10_W_per_m_K2_s": {"300 K": 6.6, "600 K": 16, "900 K": 22}, "doping_at_that_power_factor_per_cm3": {"300 K": 4e+20, "600 K": 1e+21, "900 K": 1e+21}, "seebeck_coefficient_at_that_power_factor_microvolt_per_K": {"300 K": 136, "600 K": 152, "900 K": 203}, "gap_of_these_bands_eV": 3.39}, "ground_state": {"method": "r²SCAN", "program": "dft", "energy_above_hull_meV_per_atom": 0, "magnetic_order": "none"}, "notes_on_the_results": {"notes": ["The bands are r²SCAN's, corrected by a fit to HSE06's own levels at 66 k-points. Near the edges the fit misses a point that is left out of it by about 3 meV, on average.", "The bands have a gap of 3.39 eV, against a gap of 2.26 eV in r²SCAN with spin–orbit coupling.", "Within 0.3 eV of their top, the valence bands have maxima at Γ (one valley) and at the zone-boundary point k = (0, 0, 1) (one valley, 0.21 eV lower). Here k is in the reciprocal axes of the conventional cell. Valleys with a barrier of under 15 meV between them count as one.", "The highest power factor is sought among the dopings of 10¹⁷ to 10²¹ per cm³ that give the coefficient the carriers' own sign, and leave the Fermi level within 0.5 eV of the gap. At 600 and 900 K it is still rising at one of those limits."]}, "run_times": {"this_property": ["r²SCAN+SOC single point with band energies, 5 runs (4 atoms, 96 k-points): from 9 s (bands at 2 k-points) to 24 s (bands at 84 k-points) on 4 vCPUs (Intel Xeon), summing to 75 s.", "Gaussian-process model of a hybrid's correction to the bands, 3 runs: 1 to 2 s each on 4 vCPUs (AMD EPYC), summing to 4 s.", "HSE06+SOC single point with band energies, 2 runs (4 atoms, 75 k-points, light settings): 31 s (bands at 20 k-points) and 47 s (bands at 28 k-points) on 16 vCPUs (Intel Xeon).", "BoltzTraP2, band interpolation and Boltzmann transport (4 atoms, 3 bands, 150 irreducible k-points): 7 s on 4 vCPUs (AMD EPYC).", "BoltzTraP2, band interpolation and search for valleys (4 atoms, 3 bands, 150 irreducible k-points): 4 s on 4 vCPUs (AMD EPYC).", "Together these used 27 vCPU-minutes."]}}